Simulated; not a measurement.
{"formula": "VO2", "space_group": "P2_1/c", "property": "core-level binding energy in X-ray photoemission", "of": {"line": "O 1s"}, "method": {"name": "HSE06 without the valence electrons' spin–orbit coupling, with a core electron taken out of one atom in a supercell of 72 atoms, and the valence electrons relaxed (ΔSCF)", "program": "dft", "known_error": "In our tests without moments, this calculation in HSE06 missed 25 measured lines of B to Ti by 0.45 eV on average, mostly on the low side."}, "notes": ["The spins were started in the crystal's ferromagnetic order, but without its U.", "Counted from the valence band's top, an energy tells as much of that top as of the atom's charge, and a spectrum that is counted from the Fermi level would lie higher.", "The sites of O are numbered as the structure lists them, and a value without a site is the mean over its atoms.", "The energies are the calculation's own, with no measured line to set their scale. In the supercell, the DFT code's search for a lower state of the electrons was off. Satellites, vibrations and surfaces are left out.", "The remaining notes are on the crystal's structure and ground state.", "A real form can lie above another if it is made at high pressure or temperature. DFT can also misrank two forms, as r²SCAN puts rutile above anatase, and hcp Co above bcc.", "r²SCAN+U can choose the wrong magnetic order, or give one to a crystal that really has none.", "A U can give moments to a compound with one d electron that really has none, as it does the metal SrVO₃, and VO₂, whose ions really pair."], "caution": "The crystal's structure or ground state is in some doubt; see the notes after the results.", "values": {"binding_energy_from_the_valence_band_top_eV": 527.14, "binding_energy_from_the_valence_band_top_by_site_eV": {"O1": 527.07, "O2": 527.2}, "counted_from": "the valence band's top"}, "structure": {"cell": {"a": 5.362, "b": 4.457, "c": 5.35, "beta": 111.94}, "sites": [["V", "4e", 0.2482, 0.01, 0.2364], ["O", "4e", 0.1021, 0.7019, 0.4053], ["O", "4e", 0.4017, 0.2005, 0.6085]], "relaxed_in": "r²SCAN+U (U = 1 eV on V)", "starting_structure": "a measured one from the Crystallography Open Database"}, "ground_state": {"method": "r²SCAN+U", "program": "dft", "energy_above_hull_meV_per_atom": 9, "magnetic_order": "ferromagnetic", "kind_of_order_is_decided_in_this_method": false}, "notes_on_the_results": {"notes": ["The hole leaves the supercell charged. The DFT code adds 0.22 eV for its periodic images, with the electrons' permittivity of 9.6 to 11.2 that it gives in PBEsol+U.", "The remaining notes are on the crystal's structure and ground state.", "The crystal lies 9 meV per atom above another structure of this formula, one from our own calculations in space group P2_1/c too but with its atoms arranged differently.", "The magnetic order is undecided, since the lowest states are too close to rank with confidence.", "The gap depends on the order: in r²SCAN+U and on the same k-points, another state, with opposed spins and no net moment, has a gap that is 0.41 eV wider."]}, "run_times": {"this_property": ["HSE06 single point (12 atoms, 72 k-points, spin-polarised): 2.9 min on 16 vCPUs (AMD EPYC).", "PBEsol+U DFPT permittivity and Born charges with their ground state (12 atoms, 256 k-points, 512-point k-mesh for the field's response in a reduced basis, spin-polarised): 3.3 min on 16 vCPUs (AMD EPYC).", "pydefect, image-charge correction: 2 s on 4 vCPUs (AMD EPYC).", "HSE06 ΔSCF core-level binding energy from a ground state and a core-hole run, 2 runs (72 atoms, 12 k-points, spin-polarised): 87 min to 2.0 h each on 32 vCPUs (AMD EPYC).", "r²SCAN+U single point (12 atoms, 72 k-points, spin-polarised): 14 s on 4 vCPUs (AMD EPYC).", "r²SCAN+U single point (12 atoms, 216 k-points, spin-polarised): 9 s on 16 vCPUs (AMD EPYC).", "r²SCAN single point (12 atoms, 72 k-points, spin-polarised): 18 s on 4 vCPUs (AMD EPYC).", "r²SCAN ΔSCF core-level binding energy from a ground state and a core-hole run, 2 runs (72 atoms, 36 k-points, spin-polarised): 8.5 to 12 min each on 16 vCPUs (AMD EPYC).", "Together these used 119 vCPU-hours."]}}